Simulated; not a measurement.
{"formula": "Y2ScAg6", "space_group": "C2/m", "property": "plasma frequency and Fermi velocity", "method": {"name": "r²SCAN", "program": "The DFT code and BoltzTraP2 26.3.1", "known_error": "In our tests on 28 metals, its plasma frequencies missed the measured ones by 13% in the median and were mostly too high, most of all in the magnets Fe and FeSn, at 1.7 and 2.6 times the measured."}, "notes": ["BoltzTraP2 interpolated the bands from 950 irreducible k-points. The sums over the Fermi surface are at 300 K, without spin–orbit coupling. The plasma frequency is Drude's, unscreened. All electrons are taken to have one mean free path λ, which isn't calculated. Correlations that make electrons heavier are left out."], "values": {"plasma_frequency_eV": 3.1, "rms_fermi_velocity_1e5_m_per_s": 3.84, "resistivity_times_mean_free_path_1e-16_ohm_m2": 21.6, "lowest_plasma_frequency_eV": 2.85, "highest_plasma_frequency_eV": 3.3, "resistivity_times_mean_free_path_along_best_axis_1e-16_ohm_m2": 20.0, "resistivity_times_mean_free_path_along_worst_axis_1e-16_ohm_m2": 24.1}, "structure": {"cell": {"a": 5.202, "b": 15.782, "c": 5.192, "beta": 119.27}, "sites": [["Y", "4g", 0, 0.1632, 0], ["Sc", "2c", 0, 0, 0.5], ["Ag", "4i", 0.3467, 0, 0.1808], ["Ag", "8j", 0.1693, 0.3369, 0.3377]], "relaxed_in": "r²SCAN", "starting_structure": "a calculated one from the Alexandria database"}, "ground_state": {"method": "r²SCAN", "program": "dft", "energy_above_hull_meV_per_atom": 81, "magnetic_order": "none"}, "notes_on_the_results": {"notes": ["The plasma frequency is 3.30 eV at 7° from a, 3.13 along b and 2.85 at 7° from the normal to the ab plane, with a root mean square of 3.10. On their own k-mesh, these sums have 0.51 states per eV and atom at the Fermi level.", "The resistivity times λ is 20.0 × 10⁻¹⁶ Ω m² along b, 21.0 at 6° from a and 24.1 at 6° from the normal to the ab plane, with a harmonic mean of 21.6."]}, "run_times": {"this_property": ["r²SCAN single point with band energies, 5 runs (9 atoms, 320 k-points): from 14 s (bands at 412 k-points) to 72 s (bands at 950 k-points) on 16 vCPUs, summing to 3.0 min.", "BoltzTraP2, band interpolation and Boltzmann transport, 3 runs (9 atoms, 5 bands): from 4 s (136 irreducible k-points) to 7 s (950 irreducible k-points) on 4 vCPUs (AMD EPYC), summing to 16 s.", "Together these used 48 vCPU-minutes."]}}